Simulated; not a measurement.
{"formula": "Cs3Hg2Cl2F5", "space_group": "I4/mmm", "property": "band gap under pressure", "method": {"name": "r²SCAN+rVV10, from cells of slightly less and more volume with the shape and atoms relaxed, at 0 K", "program": "dft", "known_error": "In our tests of r²SCAN on nine mostly stiff crystals without moments, the gap's dE/d ln V was on average 1.0 eV from the measured one and its dE/dP 7 meV per GPa, though a soft crystal's error per GPa can be many times that."}, "notes": ["The slopes leave out spin–orbit coupling, which can change them.", "The remaining notes are on the crystal's structure and ground state.", "The gap of a halide in r²SCAN+rVV10 is typically 25 to 35% too narrow, by our tests."], "caution": "Some of these results are doubtful; see the notes after them.", "values": {"gap_slope_with_pressure_meV_per_GPa": 14.3, "gap_slope_with_log_volume_eV": -0.48, "least_direct_gap_slope_with_log_volume_eV": null, "hydrostatic_bulk_modulus_GPa": 33.5}, "structure": {"cell": {"a": 4.745, "c": 24.564}, "sites": [["Cs", "2a", 0, 0, 0], ["Cs", "4e", 0, 0, 0.1648], ["Hg", "4e", 0, 0, 0.4094], ["Cl", "4e", 0, 0, 0.3069], ["F", "2b", 0, 0, 0.5], ["F", "8g", 0, 0.5, 0.0851]], "relaxed_in": "r²SCAN+rVV10", "starting_structure": "a calculated one from the Alexandria database"}, "ground_state": {"method": "r²SCAN+rVV10", "program": "dft", "energy_above_hull_meV_per_atom": 4, "band_gap_eV": 1.94, "band_gap_with_spin_orbit_eV": 1.86, "magnetic_order": "none"}, "notes_on_the_results": {"notes": ["With 2% less and more volume (steps of 0.02 in ln V), and the shape and atoms relaxed, the pressure changes by +0.72 and −0.62 GPa, which is a bulk modulus of 33.5 GPa. Each 1% of volume changes a by 0.29% and c by 0.42%.", "The r²SCAN+rVV10 gap changes by +12 meV when squeezed and by −7 meV when stretched, so dE/d ln V is −0.48 eV and dE/dP is 14.3 meV per GPa. The two sides differ, so that slope is rough.", "The least direct gap changes by +32 meV when squeezed and by −23 meV when stretched. Those make no single slope. The squeezed side alone gives a dE/d ln V of −1.60 eV and the stretched side −1.15, and neither counts as a result.", "A slope of under 1 eV in the volume is within the method's error, so even its sign is unsure."]}, "run_times": {"this_property": ["r²SCAN+rVV10 relaxation in a fixed cell, 5 runs (12 atoms, 128 k-points): from 8 s (2 steps) to 22 s (5 steps) on 16 vCPUs (Intel Xeon), summing to 69 s.", "r²SCAN+rVV10 single point with band energies, 3 runs (12 atoms, 49 k-points, bands at 17 k-points): 14 s each on 4 vCPUs (Intel Xeon), summing to 42 s.", "Together these used 21 vCPU-minutes."]}}